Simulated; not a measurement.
{"formula": "Y2Co7", "space_group": "R-3m", "property": "phonon spectrum", "method": {"name": "harmonic phonons by finite displacements in r²SCAN", "program": "The DFT code for the forces and phonopy 4.13 for the interpolation, with our own scripts for the force constants and sums", "known_error": "Our tests against measurement had no spectrum whose electrons changed their state."}, "notes": ["Wavevectors q are in the reciprocal axes of the conventional cell.", "The remaining notes are on the crystal's structure and ground state.", "r²SCAN puts the magnetic metals Cr, Fe and Co too low in energy beside many of their compounds, so one that has been made can seem unstable, most of all where that element is among its competing phases.", "r²SCAN can give a metal moments that are too large, or that the real one lacks, and can choose the wrong order."], "caution": "Some of these results are doubtful; see the notes after them.", "structure": {"cell": {"a": 5.018, "c": 35.619}, "sites": [["Y", "6c", 0, 0, 0.3504], ["Y", "6c", 0, 0, 0.4481], ["Co", "3a", 0, 0, 0], ["Co", "6c", 0, 0, 0.1145], ["Co", "6c", 0, 0, 0.2234], ["Co", "9d", 0.5, 0, 0.5], ["Co", "18h", 0.1615, 0.8385, 0.9416]], "relaxed_in": "r²SCAN", "starting_structure": "a calculated one from the Materials Project"}, "values": {"has_imaginary_modes": null, "highest_frequency_cm-1": null, "mean_frequency_cm-1": null, "zero_point_energy_meV_per_atom": null, "vibrational_entropy_J_per_K_mol_atoms": null, "isochoric_heat_capacity_J_per_K_mol_atoms": null}, "ground_state": {"method": "r²SCAN", "program": "dft", "energy_above_hull_meV_per_atom": 35, "magnetic_order": "ferromagnetic"}, "notes_on_the_results": {"notes": ["The spectrum isn't settled, since shifts of the atoms by about 0.003 Å changed the energy or the moments by more than harmonic forces allow.", "So the following numbers, which the forces give all the same, don't count as values. They may be far off, and show neither that the crystal is stable nor that it would distort. They were found by frozen waves at 8 distinct wavevectors, interpolated by phonopy from a superlattice that is at least 20 Å across. The lowest mode is 440i cm⁻¹ at q = (1/4, 1/4, 3/2).", "At Γ the optical modes are at 226i (×2), 171i (×2), 71 (×2), 80 (×2), 109, 121, 123 (×2), 129, 131 (×2), 138, 151, 155, 156 (×2), 159 (×2), 163 (×2), 166, 172, 179 (×2), 182 (×2), 186, 186, 186, 196 (×2), 202 (×2), 204 (×2), 214 (×2), 223 (×2), 227, 240 (×2), 254, 263, 267, 280 and 308 cm⁻¹. The whole spectrum's top is 309 cm⁻¹.", "On the zone's boundary, where a wave doubles the cell, the lowest mode at each point is 410i cm⁻¹ at q = (1/2, 0, 1/2), 400i cm⁻¹ at q = (0, 1/2, 1) and 201i cm⁻¹ at q = (0, 0, 3/2).", "With every imaginary mode, which is 10.3% of all, taken as a real one of the same size, the sums over the zone give a mean frequency of 173 cm⁻¹, a zero-point energy of 32.1 meV per atom, and at 298 K an entropy of 32.8 and a heat capacity of 23.4 J/(K·mol of atoms)."]}, "run_times": {"this_property": ["r²SCAN single point, 62 runs (spin-polarised): from 28 s (18 atoms, 256 k-points) to 63 min (36 atoms, 128 k-points) on 16 vCPUs, summing to 16 h.", "r²SCAN single point, 62 runs (72 atoms, 64 k-points, spin-polarised): 17 to 91 min each on 32 vCPUs, summing to 41 h.", "phonopy, phonon spectrum and thermal properties from given force constants (18 atoms): 3 s on 4 vCPUs (AMD EPYC).", "Together these used 1554 vCPU-hours."]}}